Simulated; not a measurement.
{"formula": "YFe6Ga6", "space_group": "Immm", "property": "surface energy and work function", "of": {"face": "(0 1 0)", "terminations": ["YGa4, with Ga at 1.42 Å beneath it as cut", "Ga, with 6 Fe at 0.72 Å beneath it as cut"]}, "method": {"name": "r²SCAN on a slab", "program": "dft", "known_error": "In our r²SCAN tests on four faces of Fe and Ni, work functions were 0.25 to 1.0 eV too low, and Fe's mean surface energy matched measurement; other magnets' are untested."}, "notes": ["The slab was started in the crystal's magnetic order, and no other was tried at the face.", "The surface stress is rough: in our test on one face of a metal, it went from 0.8 to 1.9 N/m with the mesh and the thickness.", "The moments are sizes, for each element's outermost atoms, however deep those lie. Each is within a sphere whose radius is about 0.4 of its atom's shortest bond, so a change in that bond at the face changes the value by that alone.", "The cut breaks 27.8 Fe–Ga (2.53 to 2.63 Å), 16.2 Ga–Ga (2.84 to 3.17 Å), 13.9 Y–Fe (3.25 to 3.29 Å) and 2.3 Y–Ga (2.85 Å) bonds per nm², for the two new faces together.", "The slab's two sides differ, so its energy and stress are their means, and any pair of numbers is in the order of the terminations.", "The slab is bare and stoichiometric. A learned potential (PET-OMat) chose its cut and starting positions, from which r²SCAN relaxed it, with its middle held. A reconstruction may have been missed, and no other thickness was tried.", "The remaining notes are on the crystal's structure and ground state.", "r²SCAN can give a metal moments that are too large, or that the real one lacks, and can choose the wrong order."], "structure": {"cell": {"a": 5.009, "b": 8.553, "c": 8.627}, "sites": [["Y", "2a", 0, 0, 0], ["Fe", "4h", 0, 0.2579, 0.5], ["Fe", "8k", 0.25, 0.25, 0.25], ["Ga", "4g", 0, 0.3338, 0], ["Ga", "4i", 0, 0, 0.3459], ["Ga", "4j", 0.5, 0, 0.1884]], "relaxed_in": "r²SCAN", "starting_structure": "a calculated one from the Materials Project", "slab": {"atoms": 39, "thickness_A": 12.8, "surface_cell": {"a": 5.01, "b": 8.63, "gamma": 90.0}}}, "values": {"mean_surface_energy_J_per_m2": 1.6, "work_function_eV": [4.26, 4.68], "mean_tensile_surface_stress_averaged_over_directions_N_per_m": 2.0, "outer_atoms_move_out_from_slab_middle_A": [{"Ga": 0.0, "Y": 0.13}, {"Ga": 0.07}], "moment_within_spheres_of_topmost_atoms_μB": [{"Fe": 2.39}, {"Fe": 2.77}], "their_moment_within_spheres_in_the_crystal_μB": [{"Fe": 2.43}, {"Fe": 2.43}]}, "ground_state": {"method": "r²SCAN", "program": "dft", "energy_above_hull_meV_per_atom": 0, "magnetic_order": "ferromagnetic"}, "run_times": {"this_property": ["The learned potential PET-OMat, first guess at the structure, which DFT may not use (13 atoms): 8 s on 4 vCPUs (Intel Xeon).", "The learned potential PET-OMat, screening and relaxations of candidate slabs, 3 runs (at most 96 atoms): from 61 s (1 face) to 2.5 min (12 faces) on 16 vCPUs, summing to 4.6 min.", "r²SCAN relaxation in a fixed cell, 5 runs (spin-polarised, cell with vacuum): from 2.0 min (26 atoms, 64 k-points, 4 steps) to 9.2 min (78 atoms, 18 k-points, 5 steps) on 16 vCPUs (AMD EPYC), summing to 19 min.", "r²SCAN single point, 10 runs (spin-polarised): from 46 s (13 atoms, 11×11×11 k-mesh) to 13 min (78 atoms, 45 k-points, cell with vacuum) on 16 vCPUs (AMD EPYC), summing to 34 min.", "Together these used 15 vCPU-hours.", "These runs were for 5 cuts of its faces together."]}}